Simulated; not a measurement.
{"formula": "Ta14NbV", "space_group": "Cmmm", "property": "Bader charges", "method": {"name": "r²SCAN, with Bader's analysis of the density", "program": "our DFT code", "known_error": "In our tests on over 100 crystals, our DFT code's and VASP's mean charges of an element differed by 0.01 e in the median, and by about 0.3 e at most, in perchlorates, where our DFT code's match a calculation with all the electrons."}, "notes": ["Sites are numbered by element in the order of the structure's list, and are given only where an element's atoms differ by 0.05 e or more.", "A Bader charge is not an oxidation state: in a salt it's usually smaller, and in an alloy it also counts how the atoms share the space.", "Our own script averages the atoms' charges, and gives any maximum of the density on a bond between two like atoms of a non-metal or metalloid to those atoms.", "Electrons between the atoms, as in an electride, count as an atom's unless the density has a maximum there.", "The values leave out spin–orbit coupling.", "The remaining notes are on the crystal's structure and ground state.", "r²SCAN can give a metal moments that are too large, or that the real one lacks, and can choose the wrong order."], "caution": "The crystal's structure or ground state is in some doubt; see the notes after the results.", "structure": {"cell": {"a": 6.579, "b": 9.318, "c": 9.303}, "sites": [["Ta", "2a", 0, 0, 0], ["Ta", "2b", 0.5, 0, 0], ["Ta", "4e", 0.25, 0.25, 0], ["Ta", "4f", 0.25, 0.25, 0.5], ["Ta", "8n", 0, 0.2486, 0.2488], ["Ta", "8o", 0.2492, 0, 0.2556], ["Nb", "2c", 0.5, 0, 0.5], ["V", "2d", 0, 0, 0.5]], "relaxed_in": "r²SCAN", "starting_structure": "a calculated one from the Alexandria database"}, "values": {"mean_charges_e": {"Ta": -0.03, "Nb": 0.05, "V": 0.38}, "charges_of_unlike_sites_e": {"Ta1": 0.06, "Ta2": 0.01, "Ta3": -0.02, "Ta4": -0.05, "Ta5": -0.06, "Ta6": -0.03}, "mean_basin_volumes_Å3": {"Ta": 18.2, "Nb": 17.0, "V": 13.2}}, "ground_state": {"method": "r²SCAN", "program": "our DFT code", "energy_above_hull_meV_per_atom": 29, "magnetic_order": "antiferromagnetic", "kind_of_order_is_decided_in_this_method": false}, "notes_on_the_results": {"notes": ["The remaining notes are on the crystal's structure and ground state.", "The magnetic order is undecided, since the lowest states are too close to rank with confidence."]}, "run_times": {"this_property": ["Our DFT code, r²SCAN single point with Bader charges (32 atoms, 400 k-points, spin-polarised): 7.1 min on 16 vCPUs (Intel Xeon)."]}}